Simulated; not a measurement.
{"formula": "K2Mg(CO3)2", "space_group": "R-3m", "property": "Seebeck coefficient against doping and temperature", "of": {"carriers": "electrons"}, "method": {"name": "Boltzmann equation at a constant relaxation time, on r²SCAN's bands with spin–orbit coupling", "program": "The DFT code and BoltzTraP2 26.3.1", "known_error": "In our only tests with gaps over 1 eV in r²SCAN, on three oxides and TiCoSb, whose gaps reach 2.2 eV, it fell short of all 14 measured coefficients, typically by a third."}, "notes": ["BoltzTraP2 interpolated the bands from 73 k-points that symmetry leaves distinct, and misses further points near the edges by about 1 meV.", "Each mass is that of one parabolic band with as many electrons and the same conductivity or Seebeck coefficient.", "The values without an axis are for grains of all orientations side by side.", "While one sign of carrier conducts, the coefficient depends on how the relaxation time changes with energy, and not on its length. The second set of values has scattering in proportion to the density of states, which in doped crystals missed measurements by more, nearly always falling short, and sometimes had the wrong sign.", "The highest power factor is sought among the dopings of 10¹⁷ to 10²¹ per cm³ that give the coefficient the carriers' own sign, and leave the Fermi level within 0.5 eV of the gap.", "Doping only moves the Fermi level in the static crystal's bands, which is crude at 10²¹ per cm³. Phonon drag and polarons are left out, and whether the crystal can be so doped or so heated isn't calculated.", "The remaining notes are on the crystal's structure and ground state.", "The gap in r²SCAN is typically 20 to 30% too narrow, by our tests."], "structure": {"cell": {"a": 5.154, "c": 17.184}, "sites": [["K", "6c", 0, 0, 0.2103], ["Mg", "3a", 0, 0, 0], ["C", "6c", 0, 0, 0.404], ["O", "18h", 0.1443, 0.8557, 0.5947]], "relaxed_in": "r²SCAN", "starting_structure": "a calculated one from the Materials Project"}, "values": {"net_doping_per_cm3": [1e+18, 1e+19, 1e+20, 1e+21], "seebeck_coefficient_microvolt_per_K": {"300 K": [-510, -314, -136, -35], "600 K": [-601, -404, -213, -69], "900 K": [-655, -457, -263, -99]}, "seebeck_coefficient_with_scattering_by_density_of_states_microvolt_per_K": {"300 K": [-459, -265, -98, -14], "600 K": [-549, -352, -165, -31], "900 K": [-600, -402, -209, -50]}, "seebeck_coefficient_by_axis_microvolt_per_K": {"a": {"300 K": [-510, -314, -136, -36], "600 K": [-601, -404, -214, -71], "900 K": [-656, -458, -264, -102]}, "c": {"300 K": [-510, -314, -136, -34], "600 K": [-601, -403, -212, -64], "900 K": [-652, -454, -259, -91]}}, "conductivity_over_relaxation_time_1e18_per_ohm_m_s": {"300 K": [0.024, 0.24, 2.4, 20], "600 K": [0.023, 0.23, 2.3, 19], "900 K": [0.022, 0.22, 2.1, 19]}, "conductivity_over_relaxation_time_by_axis_1e18_per_ohm_m_s": {"a": {"300 K": [0.026, 0.26, 2.6, 22], "600 K": [0.025, 0.25, 2.5, 21], "900 K": [0.024, 0.24, 2.3, 20]}, "c": {"300 K": [0.02, 0.2, 2.0, 17], "600 K": [0.019, 0.19, 1.9, 16], "900 K": [0.018, 0.18, 1.8, 15]}}, "fermi_level_above_the_conduction_band_bottom_eV": {"300 K": [-0.09, -0.03, 0.06, 0.29], "600 K": [-0.23, -0.11, 0.02, 0.28], "900 K": [-0.4, -0.22, -0.03, 0.26]}, "conductivity_mass_in_electron_masses": {"300 K": [1.2, 1.2, 1.2, 1.4], "600 K": [1.2, 1.2, 1.2, 1.4], "900 K": [1.3, 1.3, 1.3, 1.5]}, "seebeck_mass_in_electron_masses": {"300 K": [1.1, 1.1, 1.1, 1.2], "600 K": [1.2, 1.2, 1.2, 1.2], "900 K": [1.2, 1.2, 1.2, 1.2]}, "highest_power_factor_over_relaxation_time_1e10_W_per_m_K2_s": {"300 K": 4.4, "600 K": 12, "900 K": 20}, "doping_at_that_power_factor_per_cm3": {"300 K": 1e+20, "600 K": 3e+20, "900 K": 5e+20}, "seebeck_coefficient_at_that_power_factor_microvolt_per_K": {"300 K": -136, "600 K": -141, "900 K": -146}, "gap_of_these_bands_eV": 4.9}, "ground_state": {"method": "r²SCAN", "program": "dft", "energy_above_hull_meV_per_atom": 0, "magnetic_order": "none"}, "notes_on_the_results": {"notes": ["The bands have a gap of 4.90 eV, against a gap of 4.90 eV without spin–orbit coupling.", "Within 0.3 eV of their bottom, the conduction bands have minima at Γ (one valley)."]}, "run_times": {"this_property": ["r²SCAN+SOC single point with band energies, 2 runs (11 atoms, 108 k-points): 8 s (bands at 40 k-points) and 9 s (bands at 57 k-points) on 16 vCPUs (AMD EPYC).", "BoltzTraP2, band interpolation and Boltzmann transport (11 atoms, 5 bands, 73 irreducible k-points): 6 s on 4 vCPUs (AMD EPYC).", "BoltzTraP2, band interpolation and search for valleys (11 atoms, 5 bands, 73 irreducible k-points): 3 s on 4 vCPUs (AMD EPYC).", "Together these used 5.1 vCPU-minutes."]}}